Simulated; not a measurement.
{"formula": "AgAl5S8", "space_group": "F-43m", "property": "lattice thermal conductivity", "of": {"temperature_K": 600}, "method": {"name": "the phonons' Boltzmann equation with three-phonon, four-phonon and isotope scattering, and wave-like tunnelling between branches, on forces from r²SCAN", "program": "The DFT code, phono3py 4.13 and FourPhonon 1.3, with our own scripts for the force constants", "known_error": "In our test of r²SCAN near 300 K on 7 crystals with such strongly damped phonons, it was typically a factor of 1.4 from the measured value, and mostly too low."}, "notes": ["The crystal is taken as perfectly ordered, and any mixing of its elements on one kind of site, as in a solid solution, would usually lower the conductivity, and greatly if their masses differ widely.", "The conductivity is a mean over directions, for the perfect lattice as it is at 0 K, whether or not that survives to this temperature.", "The force constants were fitted to the forces in 56 randomly displaced supercells, with Born charges found by perturbation theory with r²SCAN.", "The strongest bonds set the cubic forces' share, which says little of a loosely held atom.", "The carriers' medians are weighted by the heat that each mode carries, and that of the free path needn't be the product of the other two. These medians follow whichever modes still carry the heat, so more scattering can raise them.", "Branches are counted from the lowest at each wavevector.", "The phonons' mesh has 729 wavevectors, and a listed mode's share of the heat is that of all its equivalent wavevectors together. The modes nearest Γ also stand for the longer waves that the mesh misses, so their shares, and those of the lowest frequencies, depend on the mesh.", "Tunnelling between branches is in the conductivity, and is left out of the shares of the heat and of the medians.", "An element's sites are numbered in the order in which the structure lists them.", "Wavevectors q are in the reciprocal axes of the conventional cell.", "The remaining notes are on the crystal's structure and ground state.", "r²SCAN puts Cu's and Ag's filled d levels too high, so such a compound's gap is typically 0.6 to 1.1 eV too narrow, and can close."], "caution": "Some of these results are doubtful; see the notes after them.", "structure": {"cell": {"a": 10.12}, "sites": [["Ag", "4a", 0, 0, 0], ["Al", "4c", 0.25, 0.25, 0.25], ["Al", "16e", 0.6318, 0.6318, 0.6318], ["S", "16e", 0.3832, 0.3832, 0.3832], ["S", "16e", 0.8632, 0.8632, 0.8632]], "relaxed_in": "r²SCAN", "starting_structure": "a calculated one from the Materials Project"}, "values": {"conductivity_W_per_m_K": 1.8, "isotopically_pure_conductivity_W_per_m_K": 1.8, "conductivity_in_100_nm_grains_W_per_m_K": 1.5, "frequency_below_which_heat_is_carried_in_100_nm_grains_cm-1": {"50%": 82, "90%": 243}, "percent_of_heat_by_the_lowest_three_branches_in_100_nm_grains": 52, "lattice_thermal_diffusivity_mm2_per_s": 0.82, "isochoric_heat_capacity_MJ_per_m3_K": 2.15, "heat_carriers": {"median_free_path_nm": 8.6, "median_speed_km_per_s": 2.9, "median_lifetime_ps": 3.1, "percent_of_heat_capacity_that_carries_half_the_heat": 0.71}, "frequency_below_which_heat_is_carried_cm-1": {"50%": 57, "90%": 229}, "percent_of_heat_by_frequency_cm-1": {"0 to 50": 45, "50 to 100": 16, "100 to 150": 13, "150 to 200": 10, "200 to 250": 8, "250 to 300": 2, "over 300": 5}, "percent_of_heat_by_branch": {"1": 18, "2": 19, "3": 24, "4": 2, "5": 3, "6": 2, "7 to 42": 32}, "modes_that_carry_the_most_heat": [{"branch": 3, "at": "q = (1/9, 1/9, 1/9)", "equivalent_wavevectors": 8, "frequency_cm-1": 44, "speed_km_per_s": 6.5, "lifetime_ps": 11, "percent_of_heat": 12.0}, {"branch": 1, "at": "q = (1/9, 1/9, 1/9)", "equivalent_wavevectors": 8, "frequency_cm-1": 19, "speed_km_per_s": 2.9, "lifetime_ps": 27, "percent_of_heat": 5.8}, {"branch": 2, "at": "q = (1/9, 1/9, 1/9)", "equivalent_wavevectors": 8, "frequency_cm-1": 19, "speed_km_per_s": 2.9, "lifetime_ps": 27, "percent_of_heat": 5.8}, {"branch": 3, "at": "q = (2/9, 0, 0)", "equivalent_wavevectors": 6, "frequency_cm-1": 44, "speed_km_per_s": 5.7, "lifetime_ps": 6.7, "percent_of_heat": 3.8}, {"branch": 3, "at": "q = (2/9, 2/9, 0)", "equivalent_wavevectors": 12, "frequency_cm-1": 65, "speed_km_per_s": 4.5, "lifetime_ps": 4.9, "percent_of_heat": 2.9}, {"branch": 2, "at": "q = (2/9, 2/9, 0)", "equivalent_wavevectors": 12, "frequency_cm-1": 41, "speed_km_per_s": 3.5, "lifetime_ps": 8.2, "percent_of_heat": 2.8}, {"branch": 1, "at": "q = (2/9, 0, 0)", "equivalent_wavevectors": 6, "frequency_cm-1": 29, "speed_km_per_s": 3.6, "lifetime_ps": 12, "percent_of_heat": 2.8}, {"branch": 2, "at": "q = (2/9, 0, 0)", "equivalent_wavevectors": 6, "frequency_cm-1": 29, "speed_km_per_s": 3.6, "lifetime_ps": 12, "percent_of_heat": 2.8}], "heat_capacity_weighted_anharmonic_linewidth_percent_of_frequency": 4.9, "cubic_forces_at_classical_thermal_displacements_percent_of_harmonic": 23, "four_phonon_percent_of_heat_carrying_phonons_scattering": 12, "tunnelling_percent_of_conductivity": 27}, "ground_state": {"method": "r²SCAN", "program": "dft", "energy_above_hull_meV_per_atom": 27, "magnetic_order": "none"}, "notes_on_the_results": {"notes": ["The conductivity would be 10% higher without four-phonon scattering, and unchanged in the relaxation-time approximation.", "Our own correction for the longest sound waves, which phono3py's mesh samples poorly, gives 11% of the conductivity.", "The grains' walls are taken to scatter every phonon. The conductivity in grains includes 0.47 W/(m K) of tunnelling, which was calculated again with the walls' scattering added to the modes' widths.", "Tunnelling isn't calculated again for the mean values without four-phonon scattering and with one isotope of each element, but is held at 0.48 W/(m K).", "By the fitted force constants, the lowest optical mode at Γ is 95 cm⁻¹, with 68% of its kinetic energy on Ag and 23% on S (14% on S1); and the lowest mode of the waves that double the cell, at L, is 53 cm⁻¹, moving the atoms mostly across the wavevector, with 56% of its kinetic energy on Ag, 27% on S (21% on S2) and 17% on Al (16% on Al2). A mode can be low because its atoms are heavy, so these shares needn't show which atom is held most loosely.", "At 600 K its phonons are strongly damped. Heat then also shifts their frequencies, which is left out, and can change the value by a third or more.", "A separate calculation of its harmonic spectrum, by frozen waves, found no imaginary mode at its own wavevectors."]}, "run_times": {"this_property": ["Drawing of randomly displaced supercells: 1 s on 4 vCPUs (AMD EPYC).", "r²SCAN single point, 60 runs: from 8 s (42 atoms, 9 k-points) to 17 s (70 atoms, 12 k-points) on 16 vCPUs (AMD EPYC), summing to 12 min.", "r²SCAN DFPT permittivity and Born charges with their ground state (14 atoms, 4×4×4 k-mesh, further k-points of its own for the field's response): 10 s on 16 vCPUs (AMD EPYC).", "phono3py and FourPhonon, phonon Boltzmann transport with three-phonon scattering and randomly sampled four-phonon processes, after a fit of force constants to given forces (14 atoms, 729 three-phonon q-points): 88 s on 16 vCPUs (AMD EPYC).", "Together these used 3.5 vCPU-hours."]}}